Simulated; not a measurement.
{"formula": "Sc3CoBi", "space_group": "P2_1/m", "property": "plasma frequency and Fermi velocity", "method": {"name": "r²SCAN", "program": "The DFT code and BoltzTraP2 26.3.1", "known_error": "In our tests on 28 metals, its plasma frequencies missed the measured ones by 13% in the median and were mostly too high, most of all in the magnets Fe and FeSn, at 1.7 and 2.6 times the measured."}, "notes": ["BoltzTraP2 interpolated the bands from 1012 irreducible k-points. The sums over the Fermi surface are at 300 K, without spin–orbit coupling. The plasma frequency is Drude's, unscreened. All electrons are taken to have one mean free path λ, which isn't calculated. Correlations that make electrons heavier are left out.", "These are the figures of the magnetic order that is given, and can change much with that order.", "The remaining notes are on the crystal's structure and ground state.", "r²SCAN puts the magnetic metals Cr, Fe and Co too low in energy beside many of their compounds, so one that has been made can seem unstable, most of all where that element is among its competing phases."], "caution": "The crystal's structure or ground state is in some doubt; see the notes after the results.", "structure": {"cell": {"a": 7.478, "b": 4.121, "c": 7.799, "beta": 115.08}, "sites": [["Sc", "2e", 0.0325, 0.25, 0.2442], ["Sc", "2e", 0.3268, 0.25, 0.9119], ["Sc", "2e", 0.6868, 0.25, 0.406], ["Co", "2e", 0.0677, 0.25, 0.5899], ["Bi", "2e", 0.6778, 0.25, 0.8011]], "relaxed_in": "r²SCAN", "starting_structure": "a calculated one from the Alexandria database"}, "values": {"plasma_frequency_eV": 1.5, "rms_fermi_velocity_1e5_m_per_s": 1.72, "resistivity_times_mean_free_path_1e-16_ohm_m2": 39.8, "lowest_plasma_frequency_eV": 1.16, "highest_plasma_frequency_eV": 1.81, "resistivity_times_mean_free_path_along_best_axis_1e-16_ohm_m2": 27.9, "resistivity_times_mean_free_path_along_worst_axis_1e-16_ohm_m2": 64.9}, "ground_state": {"method": "r²SCAN", "program": "dft", "energy_above_hull_meV_per_atom": 78, "magnetic_order": "antiferromagnetic"}, "notes_on_the_results": {"notes": ["The plasma frequency is 1.81 eV along b, 1.46 at 8° from c and 1.16 at 8° from the normal to the bc plane, with a root mean square of 1.50. On their own k-mesh, these sums have 0.64 states per eV and atom at the Fermi level.", "The resistivity times λ is 27.9 × 10⁻¹⁶ Ω m² along b, 41.3 at 5° from c and 64.9 at 5° from the normal to the bc plane, with a harmonic mean of 39.8.", "The remaining notes are on the crystal's structure and ground state.", "DFT often gives a metal weak moments that the real one lacks, so this one's may not be real."]}, "run_times": {"this_property": ["r²SCAN single point with band energies, 9 runs (20 atoms, 210 k-points, spin-polarised): from 82 s (bands at 55 k-points) to 3.3 min (bands at 320 k-points) on 16 vCPUs (AMD EPYC), summing to 20 min.", "BoltzTraP2, band interpolation and Boltzmann transport, 4 runs (20 atoms, 26 bands): from 4 s (55 irreducible k-points) to 11 s (1,012 irreducible k-points) on 4 vCPUs (AMD EPYC), summing to 25 s.", "Together these used 5.3 vCPU-hours."]}}